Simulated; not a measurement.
{"formula": "MnCo6Al5", "space_group": "Cmmm", "property": "surface energy and work function", "of": {"face": "(0 1 0)", "termination": "Co2Al2, with MnCo2Al at 2.02 Å beneath it as cut"}, "method": {"name": "r²SCAN on a slab", "program": "dft", "known_error": "In our r²SCAN tests on four faces of Fe and Ni, work functions were 0.25 to 1.0 eV too low, and Fe's mean surface energy matched measurement; other magnets' are untested."}, "notes": ["The slab was started in the crystal's magnetic order, and no other was tried at the face.", "The surface stress is rough: in our test on one face of a metal, it went from 0.8 to 1.9 N/m with the mesh and the thickness.", "The moments are sizes, for each element's outermost atoms, however deep those lie. Each is within a sphere whose radius is about 0.4 of its atom's shortest bond, so a change in that bond at the face changes the value by that alone.", "The cut breaks 35.4 Co–Al (2.45 to 2.47 Å), 17.7 Al–Al (2.85 to 2.88 Å) and 17.7 Co–Co (2.85 Å) bonds per nm², for the two new faces together.", "The slab is bare and stoichiometric. A learned potential (PET-OMat) chose its cut and starting positions, from which r²SCAN relaxed it. A reconstruction may have been missed, and no other thickness was tried.", "The remaining notes are on the crystal's structure and ground state.", "r²SCAN puts the magnetic metals Cr, Fe and Co too low in energy beside many of their compounds, so one that has been made can seem unstable, most of all where that element is among its competing phases.", "r²SCAN can give a metal moments that are too large, or that the real one lacks, and can choose the wrong order."], "structure": {"cell": {"a": 4.037, "b": 12.124, "c": 5.604}, "sites": [["Mn", "2a", 0, 0, 0], ["Co", "4l", 0, 0.5, 0.2526], ["Co", "8n", 0, 0.1671, 0.2502], ["Al", "2d", 0, 0, 0.5], ["Al", "4i", 0, 0.3349, 0], ["Al", "4j", 0, 0.3329, 0.5]], "relaxed_in": "r²SCAN", "starting_structure": "a calculated one from the Alexandria database", "slab": {"atoms": 48, "thickness_A": 12.1, "surface_cell": {"a": 4.04, "b": 11.21, "gamma": 90.0}}}, "values": {"surface_energy_J_per_m2": 2.11, "work_function_eV": 4.88, "tensile_surface_stress_averaged_over_directions_N_per_m": 1.6, "outer_atoms_move_out_from_slab_middle_A": {"Al": 0.0, "Co": -0.01}, "moment_within_spheres_of_topmost_atoms_μB": {"Co": 1.3, "Mn": 3.09}, "their_moment_within_spheres_in_the_crystal_μB": {"Co": 0.56, "Mn": 3.2}}, "ground_state": {"method": "r²SCAN", "program": "dft", "energy_above_hull_meV_per_atom": 16, "magnetic_order": "antiferromagnetic"}, "run_times": {"this_property": ["The learned potential PET-OMat, first guess at the structure, which DFT may not use (24 atoms): 8 s on 4 vCPUs (AMD EPYC).", "The learned potential PET-OMat, screening and relaxations of candidate slabs, 4 runs: from 56 s (at most 96 atoms, 1 face) to 2.0 min (at most 96 atoms, 7 faces) on 16 vCPUs, summing to 6.0 min.", "r²SCAN relaxation in a fixed cell, 5 runs (spin-polarised, cell with vacuum): from 75 s (24 atoms, 81 k-points, 5 steps) to 5.5 min (72 atoms, 27 k-points, 7 steps) on 16 vCPUs (AMD EPYC), summing to 17 min.", "r²SCAN single point, 9 runs (spin-polarised): from 75 s (48 atoms, 70 k-points, cell with vacuum) to 5.7 min (72 atoms, 56 k-points, cell with vacuum) on 16 vCPUs (AMD EPYC), summing to 27 min.", "Together these used 13 vCPU-hours.", "These runs were for 5 cuts of its faces together."]}}